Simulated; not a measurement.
{"formula": "CrRh2Pt", "space_group": "I-4m2", "property": "plasma frequency and Fermi velocity", "method": {"name": "r²SCAN", "program": "The DFT code and BoltzTraP2 26.3.1", "known_error": "In our tests on 28 metals, its plasma frequencies missed the measured ones by 13% in the median and were mostly too high, most of all in the magnets Fe and FeSn, at 1.7 and 2.6 times the measured."}, "notes": ["BoltzTraP2 interpolated the bands from 440 irreducible k-points. The sums over the Fermi surface are at 300 K, without spin–orbit coupling. The plasma frequency is Drude's, unscreened. All electrons are taken to have one mean free path λ, which isn't calculated. Correlations that make electrons heavier are left out.", "These are the figures of the magnetic order that is given, and can change much with that order.", "The remaining notes are on the crystal's structure and ground state.", "r²SCAN puts the magnetic metals Cr, Fe and Co too low in energy beside many of their compounds, so one that has been made can seem unstable, most of all where that element is among its competing phases.", "r²SCAN can give a metal moments that are too large, or that the real one lacks, and can choose the wrong order."], "caution": "The crystal's structure or ground state is in some doubt; see the notes after the results.", "values": {"plasma_frequency_eV": 4.58, "rms_fermi_velocity_1e5_m_per_s": 2.97, "resistivity_times_mean_free_path_1e-16_ohm_m2": 7.82, "lowest_plasma_frequency_eV": 3.79, "highest_plasma_frequency_eV": 4.93, "resistivity_times_mean_free_path_along_best_axis_1e-16_ohm_m2": 7.17, "resistivity_times_mean_free_path_along_worst_axis_1e-16_ohm_m2": 9.52}, "structure": {"cell": {"a": 3.814, "c": 7.7}, "sites": [["Cr", "2a", 0, 0, 0], ["Rh", "2b", 0, 0, 0.5], ["Rh", "2c", 0, 0.5, 0.25], ["Pt", "2d", 0, 0.5, 0.75]], "relaxed_in": "r²SCAN", "starting_structure": "a calculated one from the Alexandria database"}, "ground_state": {"method": "r²SCAN", "program": "dft", "energy_above_hull_meV_per_atom": 44, "magnetic_order": "antiferromagnetic"}, "notes_on_the_results": {"notes": ["The plasma frequency is 4.93 eV in the ab plane and 3.79 along c, with a root mean square of 4.58. On their own k-mesh, these sums have 1.27 states per eV and atom at the Fermi level.", "The resistivity times λ is 7.17 × 10⁻¹⁶ Ω m² in the ab plane and 9.52 along c, with a harmonic mean of 7.82.", "The remaining notes are on the crystal's structure and ground state.", "Another structure of this formula, one from Alexandria in space group P4/mmm, lies 42 meV per atom below the crystal."]}, "run_times": {"this_property": ["r²SCAN single point with band energies, 5 runs (8 atoms, 810 k-points, spin-polarised): from 11 s (bands at 75 k-points) to 70 s (bands at 320 k-points) on 16 vCPUs, summing to 2.4 min.", "BoltzTraP2, band interpolation and Boltzmann transport, 3 runs (8 atoms): from 6 s (20 bands, 75 irreducible k-points) to 9 s (22 bands, 440 irreducible k-points) on 4 vCPUs (AMD EPYC), summing to 21 s.", "Together these used 40 vCPU-minutes."]}}